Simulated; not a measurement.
{"formula": "NaNO", "space_group": "P2_1/c", "property": "dielectric response", "method": {"name": "r²SCAN perturbation theory, at 0 K", "program": "dft", "known_error": "In our tests against measurements, in r²SCAN, electronic permittivities of main-group and closed-shell compounds were typically 4% too high (65 crystals), and static ones under 20 were 4% off (85, mostly measured at room temperature)."}, "notes": ["The indices and the reflectance, at normal incidence, hold well below the gap and above the vibrations, and the polarisability is by Clausius and Mossotti's relation. A single permittivity is a mean over directions, and the single index and the reflectance follow from the mean electronic permittivity. The principal indices are listed lowest first, and the birefringence is their spread.", "Tensors have x along a and y in the plane of a and b, and a Born tensor is that of the atom at its site's listed position, with a row for each direction of the field. An element's sites are numbered in the structure's order.", "The listed frequencies are harmonic, at Γ and transverse, with each degenerate set given once. Stability away from Γ wasn't calculated.", "The remaining notes are on the crystal's structure and ground state.", "The gap in r²SCAN is typically 20 to 30% too narrow, by our tests."], "values": {"static_permittivity": 6.92, "electronic_permittivity": 2.51, "ionic_permittivity": 4.41, "refractive_index": 1.58, "principal_refractive_indices": [1.471, 1.637, 1.639], "birefringence": 0.168, "reflectance_below_the_gap": 0.051, "electronic_polarisability_Å3_per_formula_unit": 2.77, "static_permittivity_tensor": [[5.55, 0, -0.73], [0, 6.2, 0], [-0.73, 0, 9.01]], "electronic_permittivity_tensor": [[2.62, 0, -0.17], [0, 2.68, 0], [-0.17, 0, 2.23]], "born_charges_e": [{"site": "Na1", "mean": 1.06, "tensor": [[1.04, 0.14, -0.06], [0, 1.02, 0.09], [0.01, -0.17, 1.13]]}, {"site": "Na2", "mean": 1.14, "tensor": [[1.19, -0.02, 0.02], [0.05, 1.21, -0.02], [-0.04, 0.03, 1.02]]}, {"site": "N1", "mean": 0.07, "tensor": [[1.3, -0.26, -0.37], [-0.65, -0.76, -0.05], [-0.48, -0.05, -0.34]]}, {"site": "N2", "mean": 0.07, "tensor": [[-0.81, 0.15, 0.15], [0.5, 1.16, 0.66], [0.24, 0.57, -0.13]]}, {"site": "O1", "mean": -1.16, "tensor": [[-2.06, -0.26, 0.11], [0.86, -0.67, -0.1], [0.54, 0.12, -0.75]]}, {"site": "O2", "mean": -1.19, "tensor": [[-0.67, -0.23, 0.14], [0.7, -1.96, 0.53], [-0.28, 0.44, -0.93]]}], "infrared_active_frequencies_cm-1": [87, 89, 92, 121, 131, 134, 162, 162, 182, 191, 192, 195, 208, 211, 221, 225, 238, 239, 244, 264, 266, 430, 435, 634, 635, 880, 909, 1082, 1098, 1101, 1123, 1355, 1367], "permittivity_that_each_adds": [0.79, 0.09, 0.02, 0.79, 0.05, 0.0, 0.17, 0.03, 0.01, 0.0, 0.13, 0.07, 0.34, 0.14, 0.31, 0.16, 0.62, 0.03, 0.3, 0.01, 0.15, 0.0, 0.0, 0.0, 0.0, 0.06, 0.03, 0.04, 0.01, 0.03, 0.02, 0.01, 0.01], "other_optical_frequencies_cm-1": [83, 96, 101, 115, 117, 129, 131, 138, 154, 162, 180, 186, 190, 195, 198, 210, 212, 224, 233, 237, 243, 253, 263, 275, 432, 434, 637, 637, 887, 897, 1083, 1092, 1101, 1106, 1356, 1363], "highest_polar_longitudinal_frequency_cm-1": 1380}, "structure": {"cell": {"a": 5.087, "b": 9.138, "c": 6.034, "beta": 98.73}, "sites": [["Na", "4e", 0.1808, 0.0644, 0.2811], ["Na", "4e", 0.2886, 0.7487, 0.9356], ["N", "4e", 0.2837, 0.1715, 0.8435], ["N", "4e", 0.4043, 0.0716, 0.7528], ["O", "4e", 0.0271, 0.1526, 0.8626], ["O", "4e", 0.2704, 0.5495, 0.1783]], "relaxed_in": "r²SCAN", "starting_structure": "a calculated one from the Open Quantum Materials Database"}, "ground_state": {"method": "r²SCAN", "program": "dft", "energy_above_hull_meV_per_atom": 72, "magnetic_order": "none"}, "notes_on_the_results": {"notes": ["Of the 4.41 that the ions add to the mean permittivity, 0.79 comes from the vibration at 87 cm⁻¹ (kinetic energy 46% O, 41% Na and 12% N), 0.79 from that at 121 cm⁻¹ (56% Na and 37% N) and 0.62 from that at 238 cm⁻¹ (51% Na, 33% O and 15% N). The polar vibrations' mean frequency, weighted by what each adds and taken over inverse squares, is 139 cm⁻¹.", "The lowest optical vibration's kinetic energy is 70% Na and 23% O, and the highest one's 99% N.", "The structure's symmetry forbids piezoelectricity."]}, "run_times": {"this_property": ["r²SCAN DFPT Γ-point phonons, permittivity and Born charges with their ground state (24 atoms, 40 k-points, further k-points of its own for the field's response): 38 s on 16 vCPUs (AMD EPYC)."]}}